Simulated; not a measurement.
{"formula": "K2Zr(PO4)2", "space_group": "P-3", "property": "band gap", "method": {"name": "HSE06, without phonons or spin–orbit coupling, but for the values that name the coupling", "program": "dft"}, "notes": ["HSE06's band edges were sought on its k-mesh, at points where the ground state's bands lie at or near their edges, and where its own levels pointed to a narrower gap. So a place that symmetry doesn't fix is usually taken from those bands, and is only rough.", "Coordinates of k are in the reciprocal axes of the conventional cell."], "structure": {"cell": {"a": 5.177, "c": 9.034}, "sites": [["K", "2d", "1/3", "2/3", 0.3491], ["Zr", "1a", 0, 0, 0], ["P", "2d", "1/3", "2/3", 0.8058], ["O", "2d", "1/3", "2/3", 0.6386], ["O", "6g", 0.0873, 0.3614, 0.8652]], "relaxed_in": "r²SCAN", "starting_structure": "a calculated one from the Materials Project"}, "values": {"band_gap_eV": 6.58, "gap_type": "indirect", "valence_top_at": "A", "conduction_bottom_at": "L", "least_direct_gap_eV": 6.62, "least_direct_gap_at": "near k = (0.03, 0.41, 0.31)", "band_gap_with_spin_orbit_eV": 6.57}, "ground_state": {"method": "r²SCAN", "program": "dft", "energy_above_hull_meV_per_atom": 0, "band_gap_eV": 5.36, "magnetic_order": "none"}, "notes_on_the_results": {"notes": ["The gap with spin–orbit coupling is HSE06's, less the 0.01 eV that the coupling takes from the gap in r²SCAN on this structure."], "on_the_method": {"known_error": "In our tests on 19 crystals other than halides to which it gave over 6 eV, HSE06 missed the measured gap, mostly an edge of absorption, by 0.65 eV on average, and was usually too narrow."}}, "run_times": {"this_property": ["HSE06 single point with band energies (13 atoms, 32 k-points, bands at 1 k-point): 14 s on 16 vCPUs (Intel Xeon).", "r²SCAN+SOC single point with band energies (13 atoms, 48 k-points, with a search for the band edges over many further k-points): 7 s on 16 vCPUs (AMD EPYC).", "Together these used 5.6 vCPU-minutes.", "Of these, the runs added for a study of the band edges with spin–orbit coupling (methods run: r²SCAN+SOC) used 1.9 vCPU-minutes.", "A calculation may also rest on runs that weren't added for it."]}}